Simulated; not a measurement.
{"step": "chd* → cyclo[CH2CHCHCHCHCH]* + H*", "abbreviations": {"chd": "1,3-cyclohexadiene, C6H8"}, "face": "RuAl(110)", "about": "Part of a network of reactions for the thermal atomic layer deposition of RuAl on itself. The slab was cut from the crystal at rev-vdW-DF2's lattice (a = 2.993 Å), and is 6.3 Å thick, with its lowest 50% of atoms held and Al and Ru outermost. In rev-vdW-DF2 its surface energy is 42% above that of the lowest face that was tried, (100), at chemical potentials midway between those of the film's equilibria with its two neighbouring solids. In rev-vdW-DF2's tests of this slab with Cl, CO and an adatom, a finer k-mesh than the energies' moved an energy of adsorption by up to 0.007 eV (0.4%), a wider cell (where the site was the same) by 0.01 eV (0.6%), and more held layers by 0.05 eV (2.7%), where the percentages are of those energies' mean size. The clean slab has no moment in rev-vdW-DF2, but r²SCAN+rVV10 has a magnetic state that is 1 meV an atom lower, which isn't used.", "method": "Plane-wave PAW DFT in our DFT code. rev-vdW-DF2 made the structures and vibrations, from starts that learned potentials proposed, and r²SCAN+rVV10, optB88-vdW and RPBE are single points on those structures. optB88-vdW is close kin to rev-vdW-DF2, so their agreement shows little, and RPBE has no dispersion, so it binds large fragments too weakly. A star marks what is adsorbed. Each fragment is alone in its cell on a clean face, where a film that grows is crowded and rough. Energies are electronic, with no zero-point energy unless they say so. The slab is Al32Ru32, with its lowest 32 atoms held, in a cell of 1.01 nm² by 22.5 Å, with a dipole correction. Its k-mesh is 2×2 shifted for structures and 3×3 for energies, which are extrapolated from a Gaussian smearing of 0.2 eV. Each energy had a search for lower electronic states. rev-vdW-DF2's also tested for a magnet, and the other methods have spin only where it found one. Wavenumbers are with the slab held still, so by the reduced mass the stretch of a bond to one of its atoms is too low, by up to about half where that atom is much the lighter. Reactants and products are each at their lowest found, and apart, from runs that aren't among those timed here. Free molecules and solids were relaxed in rev-vdW-DF2 too, in cells and meshes of their own, and each method has one cutoff for them and the slab. Atoms count as bonded within 1.22 times the sum of their covalent radii plus 0.1 Å, and hollows of different stacking aren't told apart.", "search": "The learned potential PET-MAD began 18 scans and 40 guesses with the bonds half made, and refined the lowest, which it also tried at 24 other places. Another learned potential climbed from 32 copies of the lowest tops. DFT tried 1 of the lowest paths, and a lower one may exist. Moves between sites and conformers are taken to be faster than the step. One calculator jumped between all these structures, which is the likely cause of any warning on its trajectory's energy.", "known_errors": ["Against 15 barriers of small molecules on Ru, Rh, Ir and NiAl, derived from measurements (three are those of functionals that match molecular beams, one of them RPBE), the mean absolute error was 0.41 eV (46% of the mean size) in rev-vdW-DF2, 0.50 (55%) in r²SCAN+rVV10, 0.35 (39%) in optB88-vdW and 0.16 (18%) in RPBE. On average rev-vdW-DF2 put the 7 from the gas 0.56 eV (77%) too low, the 5 splittings on the surface 0.29 eV (31%) too low and the 3 recombinations 0.28 eV (22%) too high. In rev-vdW-DF2, 29 differences between them of over 0.2 eV (0.87 on average) were 58% off, and 86% had the right sign. So rev-vdW-DF2 missed our pass mark (0.2 eV and 25%, with differences under 50% off and 85% right in sign). RPBE met it. Trends between faces are barely tested. No measured case had a halogen, a precursor or a large ligand, or was on Mo or a silicide.", "A random 162 steps were searched again on PET-MAD alone, about three times as hard and from another seed. In rev-vdW-DF2 its top was over 0.1 eV lower (about 14% of a typical barrier) in 24, and that much higher in 11. Only 10 of the lower ones were converged saddles that lead to the products, and those were at most 0.5 eV lower.", "As a test of the program alone, VASP made r²SCAN+rVV10 single points on the same structures for 1099 steps of smaller fragments without spin. Its barriers differed from our DFT code's by a mean 0.004 eV (0.6% of their mean size), and by at most 0.03."], "outcome": "The top is a saddle that was converged on DFT's forces, with a negative curvature along its mode. DFT relaxations from its two sides gave the structures before and after it. Those could stop at 0.05 eV/Å, so either may be a shelf and no true minimum.", "top_above_the_reactants_eV": {"rev-vdW-DF2": 0.17, "r²SCAN+rVV10": 0.0, "optB88-vdW": 0.29, "RPBE": 0.29, "range": "0.29 eV, 155% of their mean size (0.29 eV without RPBE)"}, "top_above_the_free_molecule_eV": {"rev-vdW-DF2": -1.96, "r²SCAN+rVV10": -2.31, "optB88-vdW": -1.71, "RPBE": -0.42, "range": "1.89 eV, 118% of their mean size (0.60 eV without RPBE)", "signs": "agree"}, "reaction_energy_eV": {"rev-vdW-DF2": -0.49, "r²SCAN+rVV10": -0.67, "optB88-vdW": -0.38, "RPBE": -0.34, "range": "0.33 eV, 70% of their mean size (0.29 eV without RPBE)", "signs": "agree"}, "rates": {"about": "By transition-state theory, at kT/h over the highest in free energy of the top and the two sides, with no tunnelling, diffusion or count of equivalent paths. Where two fragments meet, a constant is per site, and is to be multiplied by both coverages. The adsorbate's atoms vibrate harmonically on a rigid slab, with imaginary modes and those under 50 cm⁻¹ raised to that, which understates the entropy of what is loosely bound.", "°C": [200, 300, 400], "forward": {"rev-vdW-DF2_zero_point_change_to_the_top_eV": -0.12, "rev-vdW-DF2_prefactor_over_the_top_at_300_°C_per_s": "1.7e+12", "log10_rate_constant_per_s": {"rev-vdW-DF2": [11.7, 11.9, 12.0], "r²SCAN+rVV10": [13.0, 13.1, 13.1], "optB88-vdW": [10.4, 10.8, 11.0], "RPBE": [10.4, 10.7, 11.0], "range": [2.6, 2.4, 2.1], "range_without_RPBE": [2.6, 2.3, 2.1]}}, "backward": {"rev-vdW-DF2_zero_point_change_to_the_top_eV": 0.01, "rev-vdW-DF2_prefactor_over_the_top_at_300_°C_per_s": "5.4e+12", "log10_rate_constant_per_s": {"rev-vdW-DF2": [5.7, 6.9, 7.8], "r²SCAN+rVV10": [5.0, 6.5, 7.6], "optB88-vdW": [5.5, 6.8, 7.7], "RPBE": [5.9, 7.1, 8.0], "range": [0.9, 0.6, 0.4], "range_without_RPBE": [0.7, 0.4, 0.2]}}, "from_the_gas": {"about": "Of an ideal gas that is trapped at every collision, and then either leaves or takes this step, on 15 sites a nm².", "collisions_per_site_and_s_at_10_Pa": [9000.0, 8200.0, 7600.0], "log10_chance_per_collision": {"rev-vdW-DF2": [0.0, 0.0, 0.0], "r²SCAN+rVV10": [0.0, 0.0, 0.0], "optB88-vdW": [0.0, 0.0, 0.0], "RPBE": [-0.4, -1.1, -1.7], "range": [0.4, 1.1, 1.7], "range_without_RPBE": [0.0, 0.0, 0.0]}}}, "in_rev-vdW-DF2": {"apart": {"chd*": "C to 1 Ru (×4)", "cyclo[CH2CHCHCHCHCH]*": "C to 1 Al and 1 Ru; C to 1 Ru (×4)", "H*": "H to 2 Ru"}, "along_the_path": {"before": {"eV_against_the_top_on_the_structures_mesh": -0.02, "parting_C7–H9_Å": 1.26, "bonded": "C to 1 Ru (×5); H to 1 Ru"}, "top": {"eV_against_the_top_on_the_structures_mesh": 0.0, "parting_C7–H9_Å": 1.46, "bonded": "C to 1 Ru (×4); C to 1 Al and 1 Ru; H to 1 Ru"}, "after": {"eV_against_the_top_on_the_structures_mesh": -0.65, "parting_C7–H9_Å": 2.45, "bonded": "C to 1 Ru (×4); C to 1 Al and 1 Ru; H to 2 Ru"}}, "at_the_top": {"bonds_to_the_slab_Å": {"C1–Ru(s)": [2.12], "C3–Ru(s)": [2.28], "C3–Al(s)": [2.55], "C5–Ru(s)": [2.26], "C7–Ru(s)": [2.27], "H9–Ru(s)": [1.68], "C13–Ru(s)": [2.34]}, "own_bonds_Å": {"C1–C3": 1.43, "C3–C5": 1.48, "C5–C7": 1.45, "C7–C10": 1.52, "C1–C13": 1.43, "C10–C13": 1.53}, "bader_charge_e": -0.65, "bader_charges_e": {"C1": -0.09, "C3": -0.21, "C5": -0.17, "C7": -0.07, "C10": 0.04, "C13": -0.2}, "work_function_eV": {"clean": 4.91, "with_it": 3.98}, "d_band_centre_of_the_bonded_atoms_when_clean_eV": -0.83, "largest_move_of_a_slab_atom_Å": 0.27, "wavenumbers_cm-1": "604i 98 125 139 252 308 322 385 484 505 529 576 596 788 807 827 848 895 898 931 963 987 1076 1104 1127 1151 1183 1248 1296 1334 1357 1388 1402 1428 1813 2865 2885 2986 2993 2996 3025 3064", "structure_Å": "C1 0.00 0.00 2.34; H2 -0.44 -0.93 2.71; C3 1.40 0.11 2.09; H4 2.03 -0.76 2.31; C5 2.10 1.42 2.11; H6 3.14 1.38 2.44; C7 1.37 2.63 2.44; H8 1.90 3.29 3.13; H9 1.49 3.71 1.47; C10 -0.11 2.48 2.77; H11 -0.67 3.39 2.47; H12 -0.20 2.42 3.88; C13 -0.74 1.22 2.20; H14 -1.82 1.15 2.41; Ru(s) 0.08 0.24 0.23; Al(s) 2.71 0.18 -0.10; Ru(s) 1.86 2.65 0.22"}}, "notes": ["No barrier was sought between the gas and its adsorbed state."], "run_times": ["a search for a fragment's poses with the learned potential PET-MAD (78 atoms): 454 s on 16 vCPUs (AMD EPYC).", "a search for a step's saddles with the learned potential PET-MAD (78 atoms): 724 s on 16 vCPUs (AMD EPYC).", "rev-vdW-DF2 search for a saddle and its ends in our DFT code, with the learned potential PET-MAD choosing the steps (78 atoms): 234 s on 16 vCPUs (AMD EPYC).", "rev-vdW-DF2 relaxation of a slab in our DFT code (64 atoms): 22 s on 16 vCPUs (AMD EPYC).", "rev-vdW-DF2 single point on a slab in our DFT code, with a search for lower electronic states, 3 runs (64 to 78 atoms): 40 to 566 s each on 16 vCPUs (AMD EPYC, Intel Xeon).", "r²SCAN+rVV10 single point on a slab in our DFT code, with a search for lower electronic states, 2 runs (64 to 78 atoms): 60 to 270 s each on 16 vCPUs (AMD EPYC, Intel Xeon).", "optB88-vdW single point on a slab in our DFT code, with a search for lower electronic states, 2 runs (64 to 78 atoms): 61 to 158 s each on 16 vCPUs (Intel Xeon).", "RPBE single point on a slab in our DFT code, with a search for lower electronic states, 2 runs (64 to 78 atoms): 22 to 25 s each on 16 vCPUs (AMD EPYC, Intel Xeon).", "searches for saddles and their ends with a learned potential, and not DFT (78 atoms): 22 s on one shared H100.", "rev-vdW-DF2 force constants of an adsorbate by finite differences in our DFT code, 3 runs (78 atoms): 294 to 338 s each on 16 vCPUs (AMD EPYC, Intel Xeon)."]}